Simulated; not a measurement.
{"formula": "Li2FeO3", "space_group": "C2/m", "property": "magnetocrystalline anisotropy and orbital moments", "method": {"name": "r²SCAN with spin–orbit coupling, in the projected form, by second variation", "program": "dft", "known_error": "Our tests hardly cover such a crystal, and so don't give its error. r²SCAN has no unique form for spins that can tilt. On 60 random magnets with small cells, in the DFT code but with older PAW data and coarser k-meshes, the spin–orbit part in its multicollinear form, which we trust less, differed from the projected form's by a median of 21%, and had the other sign for 6. In the projected form, second variation came within 10% of self-consistent runs for 56 of the 58 of those that had both."}, "notes": ["Spin–orbit coupling is added to the collinear state by second variation. In r²SCAN the spin moments within atomic spheres are Fe ±2.99 μB. This calculation leaves out the U, so its moments and gap differ from the ground state's. Without spin–orbit coupling, and on a rough k-mesh, the gap is about 1.1 eV.", "None of the insulators with first-row d³ or high-spin d⁵ ions that we set against measurement had a measured anisotropy over 0.3 meV per magnetic atom. Where the calculated one was larger, PBE and r²SCAN have differed by as much as a factor of two or three.", "The anisotropy is for 0 K, and includes the dipolar energy. We haven't tested the orbital moments against measurements.", "An element's sites are numbered as they come in the structure.", "The remaining notes are on the crystal's structure and ground state.", "In our tests on oxides, the gap in r²SCAN with a U missed measured ones by 0.5 eV on average, and was about as often too wide as too narrow.", "r²SCAN+U can choose the wrong magnetic order, or give one to a crystal that really has none."], "caution": "Some of these results are doubtful; see the notes after them.", "values": {"anisotropy_constant_MJ_per_m3": 3.01, "anisotropy_energy_meV_per_magnetic_atom": 0.97, "easy_axis": "[−0.96 0 1]", "direction_is_clear_of_the_known_error": null, "orbital_moments_μB": {"spins along [−0.96 0 1]": {"Fe": 0.002, "O2": 0.004}, "spins along [101]": {"Fe": 0.017, "O2": 0.001}}}, "structure": {"cell": {"a": 5.202, "b": 8.362, "c": 5.172, "beta": 113.7}, "sites": [["Li", "2a", 0, 0, 0], ["Li", "2d", 0, 0.5, 0.5], ["Li", "4g", 0, 0.3351, 0], ["Fe", "4h", 0, 0.1708, 0.5], ["O", "4i", 0.2091, 0, 0.7317], ["O", "8j", 0.239, 0.3207, 0.7277]], "relaxed_in": "r²SCAN+U (U = 2.5 eV on Fe)", "starting_structure": "a calculated one from the Materials Project"}, "ground_state": {"method": "r²SCAN+U", "program": "dft", "energy_above_hull_meV_per_atom": 1, "magnetic_order": "antiferromagnetic"}, "notes_on_the_results": {"notes": ["In the calculated order, spins are opposed in all of the Fe–Fe pairs at 2.86 Å and in all at 2.92 Å. The real crystal's pattern can be another.", "These values may be far off, even in sign, since it is an insulator whose Fe has 4 of one spin's d orbitals, and none of the other's, over 80% full.", "The easiest direction comes out as [−0.96 0 1]. Spins along [101] cost 0.97 meV per magnetic atom more, and along b, the hardest, 1.00. The barrier between the first two is K = 3.01 MJ/m³.", "In meV per magnetic atom, the energy along [101] less that along [−0.96 0 1] is made of +0.99 from spin–orbit coupling in second variation and −0.02 from the dipolar fields between the atoms (without a sample's shape). Half the change in each element's spin–orbit energy is Li +0.00, Fe +1.05, O −0.04. That splits what two elements cause together equally between them, and would add up to the first part if second order were exact.", "Orbital moments are means over a site's atoms, projected on orthogonalised (Löwdin) atomic orbitals, in second variation, and positive where parallel to the atom's spin.", "The dipolar part is summed over the spin density of the run without spin–orbit coupling. It leaves out each atom's field on itself, taking an atom to be all the points that lie nearest to it. With touching spheres as the atoms, it would be −0.01 meV per magnetic atom, in place of −0.02.", "In its projected form, r²SCAN sees the spin density only along the direction that is being tested, so a tilt of the spins away from that direction has no exchange field.", "The finest k-mesh has 336 points, with a smearing of 0.05 eV. The directions are compared by their free energies at that smearing. The PAW data and the cutoff, of 594 eV, are the defaults of the DFT code."]}, "run_times": {"this_property": ["r²SCAN single point (24 atoms, 42 k-points, spin-polarised): 17 s on 4 vCPUs (Intel Xeon).", "NumPy and SciPy, dipolar sum over the spin density: 14 s on 4 vCPUs (Intel Xeon).", "r²SCAN single point with force-theorem magnetic anisotropy, continued from the converged state, 2 runs (24 atoms, 42 k-points, spin-polarised): 62 s and 2.9 min (336-point k-mesh for the non-self-consistent bands) on 4 vCPUs (Intel Xeon).", "Together these used 18 vCPU-minutes."]}}